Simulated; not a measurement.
{"formula": "Ag5SbS4", "space_group": "Cmc2_1", "property": "an insulator's quasiparticle gap, as photoemission measures it", "method": {"name": "a repeat of G₀W₀, starting from the crystal as relaxed in r²SCAN", "program": "VASP 6.6.1", "settings": {"start": "r²SCAN"}, "as_run": ["G₀W₀ was repeated only on a coarser k-mesh and with the smaller bases, with no estimate of the repeat's own error. The corrections for finer meshes and for the largest basis are our DFT code's in both results, and are unchecked."], "by_quantity": ["band gap, least direct gap: G₀W₀ from r²SCAN"], "the_first_calculation_in_general": "One step of many-body perturbation theory corrects a starting functional's band edges for screened exchange and correlation. Excitons, phonons and spin–orbit coupling, which usually lower absorption edges, are left out. Started from r²SCAN it averaged 0.1 eV above 24 simple solids' measured gaps, and started from HSE06 0.3, scattering by 0.2. From r²SCAN, shallow filled d levels left gaps too narrow, by 1.4 eV in CuCl and 0.5 in ZnO, probably partly because our basis is incomplete. Our DFT code calculates the quasiparticle levels. Our own scripts extrapolate them in plane waves and k-points, interpolate the corrections onto the crystal's denser bands, and for heavy atoms may estimate spin–orbit coupling from its effect in r²SCAN."}, "notes": ["VASP repeated G₀W₀ from r²SCAN on the ground state's structure, with its own PAW files, on 2 k-points. VASP also repeated the runs that extrapolate the basis, up to a cutoff of 165 eV in the screening, on a coarse mesh. The corrections for finer meshes and higher cutoffs are our DFT code's."], "caution": "Some of these results are doubtful; see the notes after them.", "structure": {"cell": {"a": 7.79, "b": 12.387, "c": 8.811}, "sites": [["Ag", "4a", 0, 0.1426, 0], ["Ag", "8b", 0.1927, 0.0592, 0.3485], ["Ag", "8b", 0.1845, 0.3776, 0.161], ["Sb", "4a", 0, 0.3267, 0.5645], ["S", "4a", 0, 0.0254, 0.6522], ["S", "4a", 0, 0.4843, 0.9713], ["S", "8b", 0.2318, 0.2659, 0.3974]], "relaxed_in": "r²SCAN", "starting_structure": "a measured one from the Crystallography Open Database"}, "values": {"band_gap_by_G₀W₀_from_r²SCAN_in_eV": 1.54, "least_direct_gap_by_G₀W₀_from_r²SCAN_in_eV": 1.54, "excess_of_the_least_direct_gap_over_the_band_gap_by_G₀W₀_from_r²SCAN_in_eV": 0}, "notes_on_the_results": {"notes": ["Band gap by G₀W₀: 1.54 eV with VASP's runs in place of those of our DFT code, against 1.46 from our DFT code alone.", "G₀W₀ was repeated only on a coarser k-mesh and with the smaller bases, with no estimate of the repeat's own error. The corrections for finer meshes and for the largest basis are our DFT code's in both results, and are unchecked."]}, "run_times": {"this_calculation": ["VASP, G₀W₀@r²SCAN quasiparticle energies with their ground state, 2 runs (20 atoms, 2 k-points): 9.6 min (1,104 bands, 100 eV screening cutoff) and 17 min (1,184 bands, 105 eV screening cutoff) on 16 vCPUs.", "VASP, G₀W₀@r²SCAN quasiparticle energies with their ground state (20 atoms, 2 k-points, 2,160 bands, 165 eV screening cutoff): 24 min on 60 vCPUs (Intel Xeon).", "Together these used 31 vCPU-hours."]}}